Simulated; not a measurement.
{"formula": "K2PbGeO4", "space_group": "Pmn2_1", "property": "effective masses", "method": {"name": "r²SCAN without spin–orbit coupling or phonons, as the bare bands' conductivity masses, averaged over each edge's carriers at 300 K", "program": "The DFT code and BoltzTraP2 26.3.1", "known_error": "Without spin–orbit coupling, masses in compounds of Tl, Pb, Bi, Po or At can be far off, and in our tests on two lead chalcogenides were about four times the measured ones or more."}, "notes": ["A carrier's mass is the harmonic mean over directions.", "The distance to the next band is the least at one k-point, among the states within 0.1 eV of the edge.", "Spin–orbit coupling on its heavy atoms can change the masses markedly.", "Coordinates of k are in the reciprocal axes of the conventional cell.", "The remaining notes are on the crystal's structure and ground state.", "The gap in r²SCAN is typically 20 to 30% too narrow, by our tests.", "With spin–orbit coupling a gap in r²SCAN is usually too narrow, so it needn't be nearer the real one than the gap without."], "structure": {"cell": {"a": 8.015, "b": 6.603, "c": 5.605}, "sites": [["K", "4b", 0.2408, 0.1852, 0], ["Pb", "2a", 0, 0.7091, 0.0036], ["Ge", "2a", 0, 0.3521, 0.5261], ["O", "2a", 0, 0.4152, 0.8376], ["O", "2a", 0, 0.5879, 0.3701], ["O", "4b", 0.1843, 0.216, 0.4763]], "relaxed_in": "r²SCAN", "starting_structure": "a calculated one from the Alexandria database"}, "values": {"electron_mass_mₑ": 0.79, "electron_masses_by_direction_mₑ": {"along a": 0.66, "along b": 0.79, "along c": 0.98}, "electron_density_of_states_mass_mₑ": 1.2, "effective_density_of_conduction_states_at_300_K_per_cm3": 3.3e+19, "conduction_bottom_at": "near k = (0.48, 0.49, 0.01)", "distance_to_the_next_conduction_band_eV": 0.0, "hole_mass_mₑ": 1.1, "hole_masses_by_direction_mₑ": {"along a": 0.37, "along b": 10, "along c": 18}, "hole_density_of_states_mass_mₑ": 5.1, "effective_density_of_valence_states_at_300_K_per_cm3": 2.9e+20, "valence_top_at": "near k = (0.48, 0.49, 0.01)", "distance_to_the_next_valence_band_eV": 0.0}, "ground_state": {"method": "r²SCAN", "program": "dft", "energy_above_hull_meV_per_atom": 31, "magnetic_order": "none"}, "notes_on_the_results": {"notes": ["Two bands meet at the valence top, to within 5 meV."]}, "run_times": {"this_property": ["r²SCAN single point with band energies, 2 runs (16 atoms, 36 k-points): 18 s (bands at 1 k-point) and 33 s (bands at 42 k-points) on 4 vCPUs (Intel Xeon).", "r²SCAN single point with band energies, 5 runs (16 atoms, 36 k-points): from 21 s (bands at 246 k-points) to 63 s (bands at 239 k-points) on 16 vCPUs (Intel Xeon), summing to 3.5 min.", "BoltzTraP2, band interpolation and Boltzmann transport (16 atoms, 4 bands, 738 irreducible k-points): 15 s on 4 vCPUs (AMD EPYC).", "Together these used 61 vCPU-minutes."]}}